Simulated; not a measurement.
{"formula": "AuGaO2", "space_group": "R-3m", "property": "surface energy and band edges", "of": {"face": "(0 1 -1 5)", "terminations": ["Au, with O at 0.92 Å beneath it as cut", "O, with Ga at 0.14 Å beneath it as cut"]}, "method": {"name": "r²SCAN on a slab", "program": "dft"}, "notes": ["The slab's two sides differ, so its energy and stress are their means, and any pair of numbers is in the order of the terminations.", "The slab is bare and stoichiometric. A learned potential (PET-OMat) chose its cut.", "The values leave out spin–orbit coupling."], "caution": "Some of these results are doubtful; see the notes after them.", "structure": {"cell": {"a": 3.003, "c": 18.48}, "sites": [["Au", "3a", 0, 0, 0], ["Ga", "3b", 0, 0, 0.5], ["O", "6c", 0, 0, 0.1132]], "relaxed_in": "r²SCAN", "starting_structure": "a calculated one from the Open Quantum Materials Database", "slab": {"atoms": 40, "thickness_A": 21.3, "surface_cell": {"a": 3.0, "b": 7.68, "gamma": 78.7}}}, "values": {"mean_surface_energy_J_per_m2": null, "ionisation_energy_eV": null, "electron_affinity_eV": null}, "ground_state": {"method": "r²SCAN", "program": "dft", "energy_above_hull_meV_per_atom": 3, "magnetic_order": "none"}, "notes_on_the_results": {"notes": ["As cut, the slab has an electric field inside, from a polar cut or from charge that passes between its sides, and it wasn't relaxed. Another termination of this face needn't have one. Such a field tilts a slab's levels, and makes its energy depend on its thickness. So its figures are unreliable, and none is given as a value.", "The cut breaks 8.8 Ga–O (2.00 Å) and 4.4 Au–O (2.09 Å) bonds per nm², besides 8.8 Au–Au (3.00 Å) contacts, for the two new faces together.", "The remaining notes are on the crystal's structure and ground state.", "In r²SCAN, a gap as narrow as this crystal's is often half the real one, or less."], "on_the_method": {"known_error": "None applies, since it gives no value."}}, "run_times": {"this_property": ["The learned potential PET-OMat, first guess at the structure, which DFT may not use (4 atoms): 10 s on 4 vCPUs (Intel Xeon).", "The learned potential PET-OMat, screening and relaxations of candidate slabs, 3 runs (at most 128 atoms): from 19 s (1 face) to 2.0 min (12 faces) on 16 vCPUs (AMD EPYC), summing to 3.6 min.", "r²SCAN relaxation in a fixed cell, 7 runs (cell with vacuum): from 19 s (28 atoms, 20 k-points, 4 steps) to 3.1 min (80 atoms, 36 k-points, 4 steps) on 16 vCPUs (Intel Xeon), summing to 7.6 min.", "r²SCAN single point, 10 runs: from 11 s (28 atoms, 30 k-points, cell with vacuum) to 5.2 min (80 atoms, 72 k-points, cell with vacuum) on 16 vCPUs, summing to 16 min.", "r²SCAN single point, 6 runs: from 13 s (4 atoms, 640 k-points) to 83 s (4 atoms, 4,464 k-points) on 4 vCPUs (Intel Xeon), summing to 3.2 min.", "r²SCAN single point with band energies, 2 runs (cell with vacuum): 42 s (32 atoms, 50 k-points, bands at 28 k-points) and 87 s (44 atoms, 30 k-points, bands at 29 k-points) on 16 vCPUs (Intel Xeon).", "r²SCAN single point with band energies, 2 runs (4 atoms, bands at 1 k-point): 5 s (432 k-points) and 5 s (400 k-points) on 4 vCPUs (Intel Xeon).", "HSE06 single point with band energies (4 atoms, 432 k-points, bands at 1 k-point): 16 s on 16 vCPUs (Intel Xeon).", "HSE06 single point, 3 runs (cell with vacuum): from 76 s (28 atoms, 12 k-points) to 8.4 min (56 atoms, 14 k-points) on 16 vCPUs (Intel Xeon), summing to 11 min.", "Together these used 11 vCPU-hours.", "These runs were for 4 cuts of its faces together."]}}